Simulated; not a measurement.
{"formula": "K3Ce3TiS8", "space_group": "R-3m", "property": "plasma frequency and Fermi velocity", "method": {"name": "r²SCAN+rVV10", "program": "The DFT code and BoltzTraP2 26.3.1", "known_error": "In our tests on 28 metals, its plasma frequencies missed the measured ones by 13% in the median and were mostly too high, most of all in the magnets Fe and FeSn, at 1.7 and 2.6 times the measured."}, "notes": ["BoltzTraP2 interpolated the bands from 189 irreducible k-points. The sums over the Fermi surface are at 300 K, without spin–orbit coupling. The plasma frequency is Drude's, unscreened. All electrons are taken to have one mean free path λ, which isn't calculated. Correlations that make electrons heavier are left out.", "These are the figures of the magnetic order that is given, and can change much with that order.", "Where Ce's 4f states lie at the Fermi level, their correlation can make the real velocity and plasma frequency far lower.", "The remaining notes are on the crystal's structure and ground state.", "r²SCAN leaves the 4f electron of trivalent Ce at the Fermi level, which can make an insulator a metal. A partly filled 4f shell has several states in r²SCAN, and a calculation can end in one that is up to 0.1 eV per atom above the lowest.", "r²SCAN+rVV10 can give a metal moments that are too large, or that the real one lacks, and can choose the wrong order."], "caution": "Some of these results are doubtful; see the notes after them.", "structure": {"cell": {"a": 8.107, "c": 22.105}, "sites": [["K", "9d", 0.5, 0, 0.5], ["Ce", "9e", 0.5, 0, 0], ["Ti", "3a", 0, 0, 0], ["S", "6c", 0, 0, 0.2621], ["S", "18h", 0.1482, 0.8518, 0.0635]], "relaxed_in": "r²SCAN+rVV10", "starting_structure": "a calculated one from the Alexandria database"}, "values": {"plasma_frequency_eV": 0.35, "rms_fermi_velocity_1e5_m_per_s": 0.54, "resistivity_times_mean_free_path_1e-16_ohm_m2": 342, "lowest_plasma_frequency_eV": 0.11, "highest_plasma_frequency_eV": 0.42, "resistivity_times_mean_free_path_along_best_axis_1e-16_ohm_m2": 240, "resistivity_times_mean_free_path_along_worst_axis_1e-16_ohm_m2": null, "spin_polarisation_of_current_percent": 100}, "ground_state": {"method": "r²SCAN+rVV10", "program": "dft", "energy_above_hull_meV_per_atom": 63, "magnetic_order": "ferromagnetic", "kind_of_order_is_decided_in_this_method": false}, "notes_on_the_results": {"notes": ["The plasma frequency is 0.42 eV in the ab plane and 0.11 along c, with a root mean square of 0.35.", "The resistivity times λ is 240 × 10⁻¹⁶ Ω m² in the ab plane and 2400 along c, with a harmonic mean of 342. A product of over 999 isn't given as a value, since it is only rough, and the k-mesh's noise can make it far too low.", "The mean plasma frequency is 0.35 eV for the majority spin and 0.00 eV for the minority spin, which add in squares. In these sums the two spins have 0.45 and 0.00 states per eV and atom. With one relaxation time, the current's spin polarisation is 100%, in favour of the majority spin.", "A plasma frequency under 0.2 eV may be mostly the k-mesh's noise.", "The remaining notes are on the crystal's structure and ground state.", "The magnetic order is undecided, since the runs disagree on how the lowest states rank."]}, "run_times": {"this_property": ["r²SCAN+rVV10 single point with band energies, 5 runs (15 atoms, 6×6×6 k-mesh, spin-polarised): from 4.1 min (bands at 320 k-points) to 9.6 min (bands at 65 k-points) on 16 vCPUs, summing to 30 min.", "BoltzTraP2, band interpolation and Boltzmann transport, 3 runs (15 atoms, 9 bands): from 2 s (189 irreducible k-points) to 3 s (65 irreducible k-points) on 4 vCPUs, summing to 8 s.", "Together these used 8.0 vCPU-hours."]}}